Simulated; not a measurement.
{"material": "amorphous SiO₂/largely crystalline HfO₂ with an oxide layer of 50% Mg and 50% Tm, at 3.6×10¹⁴ cations/cm²", "family": "thinner and thicker dipole layers between amorphous silica and largely crystalline hafnia", "design": {"dopant": "Mg", "codopant": "Tm", "share": 50, "cations": 4}, "added_cations_1e14_per_cm2": {"Mg": 1.81, "Tm": 1.81}, "method": "Learned potentials made this structure. NEP89 quenched the two films, and PET-MAD relaxed them, and then, with every mass set to 25 u, melted the middle of the stack at 5000 K, held it at 3200 K for 4.5 ps, cooled it to 1400 K in 9 ps and then to 100 K, and relaxed it. r²SCAN in our DFT code at 500 eV (PAW, Γ point, dipole correction) then relaxed it for up to 12 steps, towards 0.12 eV/Å. Atoms tagged 0 stayed where the potentials put them, and those tagged 2 moved as one body. The undoped stacks' and crystalline oxides' values were calculated beforehand in our DFT code, with the same PAW files. A threshold shift is the vacuum step of a blank, which is the same stack with a layer of HfO₂, less this stack's. The learned potential is poor for open 4f shells, so it melted Lu in place of Tm, and only the DFT relaxation tells the two apart. There Tm is trivalent, with its 4f electrons held in the core, so their levels are left out of the gap. The blank's layer has as many cations as this one. What HSE06 adds to the blank is taken from a blank with eight. No cell was tested for whether bonds still join the silica to the hafnia.", "check_against_measurements": "At this dose the method failed its check. With La, Al and Y, mean shifts from the blank were 0.165 V off, where predicting no shift gives 0.166, though the three came out in the measured order. From the stack with no layer, which wasn't the check's zero, they were 0.05 V off. The measured values were interpolated or scaled from other doses, and the other elements and quantities are unchecked at this one. Measured with Mg alone, in other stacks: −0.2 V (Ritzenthaler et al., ICICDT 2015) and −0.5 V (Sato et al., VLSI Symposium 2008), both at unknown doses. No measured shift was compared for Tm.", "limits": "There is no silicon channel, gate metal or fixed charge, and the layer was put at the interface by hand. The potentials have no explicit long-range electrostatics. PET-MAD's energies favour large dipoles more than r²SCAN's do, so it probably exaggerates differences between layers. The slab's free faces can set its gap. The melt's height is fixed by an assumed volume for each oxide, which the added thickness mostly repeats.", "note": "This is one small glass. Its step scatters from glass to glass by 0.6 to 1.2 V, depending on the layer, so only the mean of many is a prediction. A state's shares are as our DFT code divides it among the atoms, and another division would give other shares.", "caution": "Some of these results are doubtful; see the notes after them.", "zero_of_the_shifts": "The blank only adds HfO₂ to HfO₂, which should shift nothing, yet its vacuum step lies 0.21 ± 0.05 V from that of the stack with no layer, for an unknown cause. So the zero of these shifts is unsure by about that much, and those from the blank were mostly more negative than the measured ones.", "threshold_shift_of_all_cells_V": {"mean": -0.26, "standard_error": 0.084, "cells": 127, "mean_from_the_stack_with_no_layer": -0.047}, "r2SCAN": {"vacuum_step_hafnia_less_silica_eV": -0.982, "slab_gap_eV": 4.363, "highest_filled_state_shares": {"O": 0.93, "Si": 0.0, "Hf": 0.07, "Tm": 0.0, "Mg": 0.0}, "lowest_empty_state_shares": {"O": 0.47, "Si": 0.01, "Hf": 0.51, "Tm": 0.0, "Mg": 0.01}, "threshold_shift_V": -0.432, "largest_force_left_eV_per_angstrom": 0.081, "dopants": {"Mg": {"effective_coordination_number": 3.28, "oxygen_bond_angstrom": 1.957, "share_of_its_oxygens_on_Si": 0.71, "share_of_its_oxygens_on_Hf": 0.43}, "Tm": {"effective_coordination_number": 5.79, "oxygen_bond_angstrom": 2.276, "share_of_its_oxygens_on_Si": 0.73, "share_of_its_oxygens_on_Hf": 0.64}}, "Si_O_Si_bridges": 40, "oxygens_on_one_Si": 16, "O_O_bonds": 0}, "structure_from_the_learned_potentials": {"cell_angstrom": [10.5, 10.5, 27.0], "elements": "O O O O O Si Si Si Si O Si Si O O O O O O O O Si Si O O Si Si O O O O Si O O Si Si O O Si O O Si Si Si Si O Si O O O O O O Si Si O O O Si O O O O O Si O O O O O Si O O Hf O Hf Hf Hf Hf O O O O O O O O O O O Hf O O O O O O O O O O O O O O Hf Hf Hf O O O O O Hf Hf Hf O O O O O Hf Hf Hf Hf Hf Hf O Hf O Hf Hf O O O O O Hf Hf O O Hf O O O O Tm Mg O O O Mg Tm O", "tags": "011010011110010011100101011000111100001111111011100001110000000000111001221111211121211221222121121212211212212121211212122122221122111121222112111111111", "positions_angstrom": [[1.5, 6.109, 8.411], [1.059, 3.832, 13.36], [0.115, 8.862, 11.772], [9.453, 1.032, 5.084], [0.273, 5.928, 11.722], [4.208, 8.184, 6.089], [9.647, 2.476, 5.879], [8.182, 4.484, 14.693], [0.79, 7.372, 12.224], [4.417, 0.03, 11.14], [8.034, 4.895, 9.231], [3.072, 6.487, 8.278], [7.533, 4.379, 7.78], [9.321, 3.633, 12.237], [8.498, 3.562, 5.466], [2.8, 2.696, 7.403], [2.196, 1.436, 9.68], [1.017, 3.474, 10.799], [2.359, 7.677, 11.897], [9.347, 2.106, 7.442], [7.524, 4.675, 6.194], [0.293, 4.298, 12.007], [7.769, 8.031, 7.523], [3.347, 2.674, 11.716], [6.704, 9.218, 7.553], [10.49, 6.564, 8.664], [9.63, 5.288, 9.065], [3.265, 4.152, 5.319], [8.193, 6.123, 5.81], [9.105, 8.671, 5.283], [1.933, 2.148, 11.126], [5.625, 1.57, 13.239], [9.481, 0.077, 9.554], [7.489, 10.416, 11.673], [9.963, 10.041, 5.596], [0.976, 9.902, 5.076], [5.645, 8.907, 6.368], [2.952, 1.328, 8.268], [8.159, 9.052, 11.015], [1.25, 1.148, 12.214], [3.69, 6.799, 11.382], [4.961, 0.126, 12.745], [9.709, 9.156, 10.398], [4.199, 3.923, 12.303], [7.943, 3.499, 10.032], [2.338, 2.895, 5.847], [6.698, 0.817, 10.462], [3.618, 6.703, 9.762], [5.045, 7.48, 11.77], [3.351, 7.867, 7.442], [0.69, 3.065, 5.714], [9.98, 10.101, 7.218], [4.397, 5.188, 5.957], [5.302, 0.135, 9.785], [5.936, 9.228, 9.086], [3.415, 5.314, 11.997], [5.934, 4.643, 5.754], [2.359, 10.478, 5.691], [3.961, 5.355, 7.525], [3.424, 9.337, 5.269], [2.252, 0.192, 7.323], [2.692, 1.472, 5.096], [4.458, 0.77, 8.532], [8.807, 7.499, 6.416], [10.143, 7.243, 7.279], [4.354, 6.725, 5.342], [10.205, 7.849, 9.63], [7.269, 6.124, 9.845], [8.421, 1.062, 12.314], [9.003, 0.622, 7.999], [7.481, 0.161, 7.57], [0.72, 7.498, 13.844], [3.876, 5.118, 21.495], [5.026, 3.367, 21.92], [0.015, 10.14, 16.591], [5.715, 2.701, 14.982], [10.356, 6.622, 15.568], [10.466, 3.391, 16.728], [10.276, 3.377, 21.924], [3.862, 0.153, 17.936], [9.539, 5.373, 16.952], [4.316, 1.527, 15.885], [2.584, 3.375, 21.871], [8.853, 5.935, 14.423], [5.346, 5.118, 20.106], [7.051, 4.427, 15.904], [9.088, 3.279, 18.162], [5.345, 8.62, 20.104], [10.272, 10.376, 21.919], [5.373, 10.251, 16.553], [7.83, 10.374, 21.869], [7.872, 8.624, 19.912], [5.347, 1.622, 20.101], [6.544, 10.35, 18.252], [2.581, 10.372, 21.866], [1.438, 3.466, 18.269], [9.418, 3.46, 14.969], [2.625, 1.627, 19.911], [0.141, 0.072, 14.573], [2.623, 8.626, 19.907], [5.629, 3.862, 11.591], [5.023, 10.37, 21.916], [5.021, 6.868, 21.919], [6.874, 1.462, 16.077], [7.813, 8.607, 17.66], [1.211, 10.377, 20.393], [2.983, 1.915, 17.468], [7.874, 5.123, 19.914], [10.272, 6.873, 21.92], [9.605, 8.18, 16.552], [7.829, 6.877, 21.87], [6.373, 9.76, 12.617], [6.464, 3.371, 20.394], [8.012, 1.539, 17.791], [1.214, 3.377, 20.396], [4.371, 8.499, 16.733], [6.993, 6.776, 18.195], [7.876, 1.626, 19.913], [6.919, 9.079, 16.035], [7.833, 3.374, 21.871], [2.511, 5.103, 17.794], [3.874, 8.62, 21.492], [9.124, 8.623, 21.497], [7.725, 4.877, 17.84], [6.46, 6.87, 20.395], [9.127, 5.123, 21.498], [2.58, 6.875, 21.862], [3.879, 1.62, 21.495], [1.86, 6.982, 18.164], [7.37, 2.914, 11.753], [6.462, 10.372, 20.394], [0.095, 8.626, 20.107], [1.672, 2.33, 15.958], [6.613, 3.269, 18.316], [1.345, 10.474, 18.113], [1.439, 5.147, 16.012], [9.128, 1.626, 21.498], [2.754, 8.86, 17.72], [0.097, 1.629, 20.108], [2.625, 5.12, 19.909], [1.209, 6.874, 20.391], [9.028, 10.206, 18.009], [1.694, 8.979, 15.969], [0.095, 5.124, 20.105], [3.854, 10.088, 13.74], [1.816, 9.559, 13.842], [6.509, 7.629, 10.594], [4.198, 3.817, 13.97], [7.197, 3.681, 13.665], [3.853, 3.798, 17.22], [2.39, 3.794, 14.753], [10.197, 1.872, 13.547], [9.709, 1.521, 16.564]]}, "structure_after_r2SCAN": {"cell_angstrom": [10.5, 10.5, 27.0], "elements": "O O O O O Si Si Si Si O Si Si O O O O O O O O Si Si O O Si Si O O O O Si O O Si Si O O Si O O Si Si Si Si O Si O O O O O O Si Si O O O Si O O O O O Si O O O O O Si O O Hf O Hf Hf Hf Hf O O O O O O O O O O O Hf O O O O O O O O O O O O O O Hf Hf Hf O O O O O Hf Hf Hf O O O O O Hf Hf Hf Hf Hf Hf O Hf O Hf Hf O O O O O Hf Hf O O Hf O O O O Tm Mg O O O Mg Tm O", "tags": "011010011110010011100101011000111100001111111011100001110000000000111001221111211121211221222121121212211212212121211212122122221122111121222112111111111", "positions_angstrom": [[1.5, 6.109, 8.411], [0.993, 3.913, 13.252], [0.205, 8.937, 11.66], [9.453, 1.032, 5.084], [0.305, 5.997, 11.608], [4.208, 8.184, 6.089], [9.647, 2.476, 5.879], [8.016, 4.812, 14.446], [0.842, 7.426, 12.129], [4.403, 0.052, 11.131], [8.069, 4.837, 9.234], [3.072, 6.487, 8.278], [7.533, 4.379, 7.78], [9.237, 3.775, 12.137], [8.498, 3.562, 5.466], [2.8, 2.696, 7.403], [2.138, 1.405, 9.652], [0.925, 3.471, 10.714], [2.408, 7.747, 11.823], [9.347, 2.106, 7.442], [7.524, 4.675, 6.194], [0.231, 4.362, 11.896], [7.769, 8.031, 7.523], [3.269, 2.685, 11.62], [6.704, 9.218, 7.553], [10.477, 6.554, 8.665], [9.657, 5.24, 9.031], [3.265, 4.152, 5.319], [8.193, 6.123, 5.81], [9.105, 8.671, 5.283], [1.848, 2.163, 11.069], [5.599, 1.751, 13.108], [9.472, 0.098, 9.542], [7.485, 10.486, 11.68], [9.963, 10.041, 5.596], [0.976, 9.902, 5.076], [5.645, 8.907, 6.368], [2.952, 1.328, 8.268], [8.175, 9.102, 11.068], [1.195, 1.194, 12.206], [3.716, 6.84, 11.322], [4.962, 0.271, 12.717], [9.692, 9.178, 10.37], [4.124, 3.967, 12.1], [7.948, 3.396, 9.942], [2.338, 2.895, 5.847], [6.688, 0.814, 10.429], [3.682, 6.802, 9.707], [5.084, 7.436, 11.787], [3.351, 7.867, 7.442], [0.69, 3.065, 5.714], [9.98, 10.101, 7.218], [4.397, 5.188, 5.957], [5.3, 0.124, 9.775], [5.94, 9.221, 9.08], [3.316, 5.339, 11.786], [5.934, 4.643, 5.754], [2.359, 10.478, 5.691], [3.961, 5.355, 7.525], [3.424, 9.337, 5.269], [2.252, 0.192, 7.323], [2.692, 1.472, 5.096], [4.458, 0.77, 8.532], [8.807, 7.499, 6.416], [10.143, 7.243, 7.279], [4.354, 6.725, 5.342], [10.089, 7.828, 9.616], [7.348, 6.056, 9.926], [8.374, 1.176, 12.292], [9.003, 0.622, 7.999], [7.481, 0.161, 7.57], [0.718, 7.61, 13.728], [3.704, 5.379, 21.219], [4.854, 3.628, 21.643], [-0.138, 10.374, 16.338], [5.596, 3.019, 14.867], [10.215, 6.871, 15.397], [10.306, 3.648, 16.501], [10.104, 3.638, 21.647], [3.694, 0.376, 17.648], [9.38, 5.636, 16.758], [4.185, 1.8, 15.682], [2.412, 3.636, 21.594], [8.701, 6.261, 14.216], [5.174, 5.379, 19.83], [6.878, 4.743, 15.661], [8.916, 3.508, 17.895], [5.173, 8.881, 19.827], [10.1, 10.637, 21.642], [5.173, 10.441, 16.226], [7.658, 10.635, 21.593], [7.7, 8.885, 19.636], [5.175, 1.882, 19.824], [6.366, 10.592, 17.961], [2.409, 10.633, 21.59], [1.317, 3.714, 17.999], [9.236, 3.795, 14.779], [2.453, 1.888, 19.635], [-0.068, 0.117, 14.324], [2.451, 8.886, 19.63], [5.525, 3.872, 11.338], [4.851, 10.632, 21.64], [4.849, 7.13, 21.642], [6.744, 1.692, 15.811], [7.641, 8.878, 17.394], [1.039, 10.638, 20.117], [2.803, 2.118, 17.204], [7.702, 5.384, 19.638], [10.1, 7.134, 21.643], [9.455, 8.437, 16.355], [7.657, 7.138, 21.593], [6.352, 9.872, 12.632], [6.293, 3.632, 20.118], [7.846, 1.773, 17.508], [1.042, 3.638, 20.119], [4.227, 8.678, 16.539], [6.82, 7.045, 17.934], [7.704, 1.887, 19.636], [6.759, 9.313, 15.756], [7.661, 3.635, 21.594], [2.38, 5.364, 17.522], [3.702, 8.881, 21.216], [8.952, 8.884, 21.221], [7.559, 5.153, 17.586], [6.288, 7.131, 20.118], [8.955, 5.384, 21.222], [2.408, 7.136, 21.586], [3.707, 1.881, 21.218], [1.652, 7.226, 17.872], [7.279, 2.982, 11.679], [6.29, 10.633, 20.117], [-0.077, 8.886, 19.831], [1.474, 2.477, 15.694], [6.429, 3.54, 18.026], [1.185, 10.749, 17.871], [1.249, 5.347, 15.797], [8.956, 1.887, 21.222], [2.596, 9.1, 17.47], [-0.075, 1.89, 19.831], [2.453, 5.381, 19.633], [1.038, 7.135, 20.114], [8.867, 10.49, 17.741], [1.58, 9.272, 15.734], [-0.077, 5.386, 19.829], [3.876, 10.262, 13.768], [1.712, 9.799, 13.567], [6.598, 7.572, 10.68], [4.114, 3.972, 13.758], [7.031, 3.995, 13.44], [3.646, 4.079, 16.752], [2.339, 3.993, 14.626], [10.096, 2.055, 13.585], [9.54, 1.769, 16.187]]}, "notes_on_the_results": {"known_limit": "Where our DFT code holds a lanthanide's 4f shell in the core, it uses pslibrary's PAW files with an added f projector. That projector was set by agreement with VASP, so a repeat in VASP isn't wholly independent. "}, "run_times": ["melt and quench of 2 cells with the learned potential PET-MAD, 64 runs (153 atoms): 1,889 to 3,567 s each on 4 vCPUs (AMD EPYC, Intel Xeon).", "r²SCAN relaxation in our DFT code, 128 runs (153 atoms): 100 to 646 s each on 16 vCPUs (AMD EPYC, Intel Xeon).", "HSE06 single point in our DFT code, 4 runs (153 atoms): 414 to 759 s each on 16 vCPUs (AMD EPYC)."]}